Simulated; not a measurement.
{"formula": "MgAl10O16", "space_group": "R3m", "property": "lattice thermal conductivity", "of": {"temperature_K": 600}, "method": {"name": "the phonons' Boltzmann equation with three-phonon, four-phonon and isotope scattering, and wave-like tunnelling between branches, on forces from r²SCAN", "program": "The DFT code, phono3py 4.13 and FourPhonon 1.3, with our own scripts for the force constants", "known_error": "In our test of r²SCAN near 300 K on 44 crystals that are bonded in three dimensions, it lay typically 13% above single crystals' measured values and 50% above polycrystals', and one in ten was off by a factor of 2."}, "notes": ["The crystal is taken as perfectly ordered, and any mixing of its elements on one kind of site, as in a solid solution, would usually lower the conductivity, and greatly if their masses differ widely.", "The conductivity is a mean over directions, for the perfect lattice as it is at 0 K, whether or not that survives to this temperature.", "The force constants were fitted to the forces in 52 randomly displaced supercells, with Born charges found by perturbation theory with r²SCAN.", "The strongest bonds set the cubic forces' share, which says little of a loosely held atom.", "The carriers' medians are weighted by the heat that each mode carries, and that of the free path needn't be the product of the other two. These medians follow whichever modes still carry the heat, so more scattering can raise them.", "Branches are counted from the lowest at each wavevector.", "The phonons' mesh has 225 wavevectors, and a listed mode's share of the heat is that of all its equivalent wavevectors together. The modes nearest Γ also stand for the longer waves that the mesh misses, so their shares, and those of the lowest frequencies, depend on the mesh.", "Tunnelling between branches is in the conductivity, and is left out of the shares of the heat and of the medians.", "The grains' walls are taken to scatter every phonon. The values by axis within one grain have the bulk crystal's tunnelling.", "But for a few atoms, the crystal's cell is nearly 2 copies of a smaller one.", "The smaller cell's bands and phonon branches are folded into this one's zone, so a gap may be direct, or a state or mode lie at Γ, only by that folding.", "An element's sites are numbered in the order in which the structure lists them.", "Wavevectors q are in the reciprocal axes of the conventional cell.", "The remaining notes are on the crystal's structure and ground state.", "The gap in r²SCAN is typically 20 to 30% too narrow, by our tests."], "structure": {"cell": {"a": 5.659, "c": 27.115}, "sites": [["Mg", "3a", 0, 0, 0.0002], ["Al", "3a", 0, 0, 0.1186], ["Al", "3a", 0, 0, 0.3121], ["Al", "3a", 0, 0, 0.5], ["Al", "3a", 0, 0, 0.6207], ["Al", "9b", 0.1613, 0.8387, 0.8894], ["Al", "9b", 0.168, 0.832, 0.3964], ["O", "3a", 0, 0, 0.1873], ["O", "3a", 0, 0, 0.4343], ["O", "3a", 0, 0, 0.6873], ["O", "3a", 0, 0, 0.9275], ["O", "9b", 0.1542, 0.8458, 0.2675], ["O", "9b", 0.1654, 0.8346, 0.7625], ["O", "9b", 0.1659, 0.8341, 0.5236], ["O", "9b", 0.1871, 0.8129, 0.0214]], "relaxed_in": "r²SCAN", "starting_structure": "a calculated one from the Materials Project"}, "values": {"conductivity_W_per_m_K": 11, "conductivity_by_axis_W_per_m_K": {"a": 12, "b": 12, "c": 11}, "isotopically_pure_conductivity_W_per_m_K": 11, "conductivity_in_100_nm_grains_W_per_m_K": 8.3, "conductivity_by_axis_within_one_100_nm_grain_W_per_m_K": {"a": 9.3, "b": 9.3, "c": 6.5}, "frequency_below_which_heat_is_carried_in_100_nm_grains_cm-1": {"50%": 142, "90%": 282}, "percent_of_heat_by_the_lowest_three_branches_in_100_nm_grains": 68, "lattice_thermal_diffusivity_mm2_per_s": 2.9, "isochoric_heat_capacity_MJ_per_m3_K": 3.93, "heat_carriers": {"median_free_path_nm": 38, "median_speed_km_per_s": 5.7, "median_lifetime_ps": 5.3, "percent_of_heat_capacity_that_carries_half_the_heat": 0.62}, "frequency_below_which_heat_is_carried_cm-1": {"50%": 124, "90%": 234}, "percent_of_heat_by_frequency_cm-1": {"0 to 50": 11, "50 to 100": 29, "100 to 150": 24, "150 to 200": 22, "200 to 250": 4, "250 to 300": 4, "300 to 350": 1, "over 350": 5}, "percent_of_heat_by_branch": {"1": 26, "2": 30, "3": 20, "4": 6, "5": 7, "6": 2, "7 to 81": 10}, "modes_that_carry_the_most_heat": [{"branch": 1, "at": "q = (1/5, 0, 1/3)", "equivalent_wavevectors": 6, "frequency_cm-1": 80, "speed_km_per_s": 6.3, "lifetime_ps": 12, "percent_of_heat": 4.4}, {"branch": 3, "at": "q = (0, 0, 1/3)", "equivalent_wavevectors": 2, "frequency_cm-1": 42, "speed_km_per_s": 10, "lifetime_ps": 58, "percent_of_heat": 4.3}, {"branch": 3, "at": "q = (1/5, 0, 0)", "equivalent_wavevectors": 6, "frequency_cm-1": 142, "speed_km_per_s": 9.9, "lifetime_ps": 4.0, "percent_of_heat": 3.9}, {"branch": 1, "at": "q = (1/5, 0, 2/3)", "equivalent_wavevectors": 6, "frequency_cm-1": 98, "speed_km_per_s": 6.0, "lifetime_ps": 14, "percent_of_heat": 3.7}, {"branch": 3, "at": "q = (0, 1/5, 1/3)", "equivalent_wavevectors": 6, "frequency_cm-1": 150, "speed_km_per_s": 9.6, "lifetime_ps": 4.3, "percent_of_heat": 3.6}, {"branch": 2, "at": "q = (1/5, 0, 1/3)", "equivalent_wavevectors": 6, "frequency_cm-1": 92, "speed_km_per_s": 6.2, "lifetime_ps": 9.6, "percent_of_heat": 3.3}, {"branch": 1, "at": "q = (1/5, 0, 0)", "equivalent_wavevectors": 6, "frequency_cm-1": 67, "speed_km_per_s": 5.3, "lifetime_ps": 11, "percent_of_heat": 3.0}, {"branch": 2, "at": "q = (1/5, 0, 0)", "equivalent_wavevectors": 6, "frequency_cm-1": 83, "speed_km_per_s": 6.1, "lifetime_ps": 8.0, "percent_of_heat": 3.0}], "heat_capacity_weighted_anharmonic_linewidth_percent_of_frequency": 1.9, "cubic_forces_at_classical_thermal_displacements_percent_of_harmonic": 16, "four_phonon_percent_of_heat_carrying_phonons_scattering": 4, "tunnelling_percent_of_conductivity": 15}, "ground_state": {"method": "r²SCAN", "program": "dft", "energy_above_hull_meV_per_atom": 30, "magnetic_order": "none"}, "notes_on_the_results": {"notes": ["The conductivity would be 4% higher without four-phonon scattering, and unchanged in the relaxation-time approximation.", "Our own correction for the longest sound waves, which phono3py's mesh samples poorly, gives 3% of the conductivity.", "Tunnelling isn't calculated again for the mean values without four-phonon scattering, with one isotope of each element and in grains, but is held at 1.7 W/(m K).", "By the fitted force constants, the lowest optical mode at Γ is 142 cm⁻¹, moving the atoms mostly perpendicular to c, with 52% of its kinetic energy on Al (22% on Al5 and 18% on Al6) and 45% on O (15% on O7 and 11% on O6); and the lowest mode of the waves that double the cell, at q = (0, 0, 3/2), is 79 cm⁻¹, moving the atoms mostly perpendicular to c, with 48% of its kinetic energy on Al (15% on Al5 and 14% on Al6) and 46% on O (11% on O8 and 11% on O5).", "A separate calculation of its harmonic spectrum, by frozen waves, found no imaginary mode at its own wavevectors."]}, "run_times": {"this_property": ["Drawing of randomly displaced supercells: 3 s on 4 vCPUs (Intel Xeon).", "r²SCAN single point, 21 runs: from 20 s (81 atoms, 2×2×2 k-mesh) to 65 s (135 atoms, 4 k-points) on 4 vCPUs, summing to 13 min.", "r²SCAN single point, 8 runs (135 atoms): from 3 s (2×2×2 k-mesh) to 3 s (6 k-points) on one H100 GPU, summing to 24 s.", "r²SCAN single point, 27 runs: from 6 s (81 atoms, 6 k-points) to 43 s (135 atoms, 6 k-points) on 16 vCPUs, summing to 5.8 min.", "r²SCAN DFPT permittivity and Born charges with their ground state (27 atoms, 32 k-points, further k-points of its own for the field's response): 43 s on 4 vCPUs (Intel Xeon Platinum 8488C).", "phono3py and FourPhonon, phonon Boltzmann transport with three-phonon scattering and randomly sampled four-phonon processes, after a fit of force constants to given forces (27 atoms, 225 three-phonon q-points): 6.4 min on 16 vCPUs (Intel Xeon).", "Together these used 4.1 vCPU-hours and 24 s of an H100."]}}